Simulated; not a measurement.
{"formula": "Tl2ThPuSe4", "space_group": "P2/m", "property": "orbital make-up of the electronic states", "method": {"name": "r²SCAN+rVV10, with Löwdin's projections of the states", "program": "our DFT code", "known_error": "In our tests on 61 crystals, our DFT code and VASP agreed within 0.05 eV on a centre and 1 point on a share nine times in ten, but another choice of orbitals often changes a share by 10 to 60% of itself, and typically moves a centre by 0.1 eV, or by 0.3 for an early metal's d and 0.7 for a metal's p."}, "notes": ["Our DFT code projects the states on free atoms' orbitals, made orthogonal by Löwdin's method, and our own script averages over energy, so counts and shares are approximate.", "A shell's centre is the mean energy of the middle 80% of its filled states, over all its element's atoms, and its marks are the means around their 10% and 90% points. Its count includes its share of the bonds, so a formally empty shell has one too.", "In reality the 5f states of Pu are much changed by spin–orbit coupling and by correlation, which are left out, so their figures are only a rough guide.", "Densities of states are of both spins, and are converged to about 5%, except beside narrow peaks and in dips. Those at the Fermi level are averaged over about 0.1 eV, so beside a steep edge they take in its tail.", "The rest of the states lies in shells that aren't named, such as most elements' outer s, or in no orbital, as between the atoms. Most metals' empty p shells aren't projected on, so their neighbours' counts and shares take in part of that weight.", "The d shells of Th and Pu are wide enough to take in part of the neighbours' states, so their weight in the filled states and at the Fermi level can be too high.", "The f shell of Th is empty in the free atom, so its count is mixed in from other states, and its weight in the filled states and at the Fermi level depends much on the projection.", "These states are calculated without spin–orbit coupling, which would split Se 4p, Th 5f, Th 6d and Tl 6p.", "The remaining notes are on the crystal's structure and ground state.", "A partly filled 5f shell has several states in r²SCAN, and a calculation can end in one that is up to 0.1 eV per atom above the lowest, with another gap and another ranking of the magnetic orders. In our tests, r²SCAN's volumes for metals with moments on plutonium ran from 6% too small to 10% too large.", "The ground state's moments on plutonium are the spins alone, without the orbital moments that spin–orbit coupling brings. The real moments on plutonium, and their order, may be quite different, and in many such metals they vanish.", "DFT can miss strong correlation in the 5f bands of plutonium, so the real states at the Fermi level may be quite different.", "r²SCAN+rVV10 can give a metal moments that are too large, or that the real one lacks, and can choose the wrong order."], "caution": "The crystal's structure or ground state is in some doubt; see the notes after the results.", "structure": {"cell": {"a": 7.374, "b": 4.288, "c": 8.069, "beta": 107.77}, "sites": [["Tl", "1a", 0, 0, 0], ["Tl", "1e", 0.5, 0.5, 0], ["Th", "1f", 0, 0.5, 0.5], ["Pu", "1g", 0.5, 0, 0.5], ["Se", "2m", 0.2323, 0, 0.7123], ["Se", "2n", 0.2562, 0.5, 0.2883]], "relaxed_in": "r²SCAN+rVV10", "starting_structure": "a calculated one from the Alexandria database"}, "values": {"filled_shells": {"Tl 6s": {"electrons_per_atom": 1.9, "centre_eV": -6.19, "lower_mark_eV": -7.5, "upper_mark_eV": -2.8}, "Tl 6p": {"electrons_per_atom": 0.9, "centre_eV": null, "lower_mark_eV": null, "upper_mark_eV": -3.1}, "Th 6d": {"electrons_per_atom": 2.3, "centre_eV": null, "lower_mark_eV": null, "upper_mark_eV": -1.9}, "Th 5f": {"electrons_per_atom": 0.6, "centre_eV": -3.08, "lower_mark_eV": -4.5, "upper_mark_eV": -0.6}, "Pu 6d": {"electrons_per_atom": 1.8, "centre_eV": null, "lower_mark_eV": null, "upper_mark_eV": -2.4}, "Pu 5f": {"electrons_per_atom": 5.7, "centre_eV": -0.67, "lower_mark_eV": -1.6, "upper_mark_eV": -0.2}, "Se 4p": {"electrons_per_atom": 4.5, "centre_eV": -3.96, "lower_mark_eV": -5.6, "upper_mark_eV": -2.9}}, "states_at_the_fermi_level_per_eV_per_atom": 0.24, "shares_at_the_fermi_level_percent": {"Pu 5f": 61, "Th 6d": 16, "Pu 6d": 8, "Se 4p": 5, "Th 5f": 4, "Tl 6p": 2, "the rest": 3}, "states_at_the_fermi_level_per_eV_per_atom_of_its_element": {"Tl 6s": 0.001, "Tl 6p": 0.017, "Th 6d": 0.3, "Th 5f": 0.077, "Pu 6d": 0.16, "Pu 5f": 1.16, "Se 4p": 0.026}}, "ground_state": {"method": "r²SCAN+rVV10", "program": "our DFT code", "energy_above_hull_meV_per_atom": 74, "magnetic_order": "antiferromagnetic", "kind_of_order_is_decided_in_this_method": false}, "notes_on_the_results": {"notes": ["Part of Tl 6p lies far down, among the s bands, which pull its lower mark down to −13.9 eV, and can pull its centre too, which comes out at −5.60 eV, so neither is given as a value.", "Part of Th 6d lies far down, among the s bands, which pull its lower mark down to −12.6 eV, and can pull its centre too, which comes out at −4.93 eV, so neither is given as a value.", "Part of Pu 6d lies far down, among the s bands, which pull its lower mark down to −14.0 eV, and can pull its centre too, which comes out at −5.60 eV, so neither is given as a value.", "Energies are from the Fermi level, and states are counted down to −12 eV, or −17 for Tl 6s, Tl 6p, Th 6d, Pu 6d and Se 4p. A shell may have gaps between its marks, so its centre is a mean and needn't be a level. Weight in a distant band can pull a mark far out, and the centre too.", "Within 1.5 eV of the Fermi level the density of states, per eV and atom and averaged over about 0.1 eV, is highest (2.53) at the upper end of that range. Unaveraged, it is under 0.002, as in a gap or a very light band, from about −1.88 to −1.33 eV.", "The remaining notes are on the crystal's structure and ground state.", "The magnetic order is undecided, since the lowest states are too close to rank with confidence.", "Spin–orbit coupling takes the ground state's density of states at the Fermi level from 0.24 to 0.46 per eV per atom."]}, "run_times": {"this_property": ["Our DFT code, r²SCAN+rVV10 single point with density of states (16 atoms, 120 k-points, 675-point k-mesh for the density of states, spin-polarised): 10 min on 32 vCPUs (Intel Xeon)."]}}